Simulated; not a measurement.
{"formula": "ScMg2Ga3", "space_group": "P4/mmm", "property": "optical response and colour of a metal", "method": {"name": "r²SCAN", "program": "dft", "known_error": "In our tests on 21 metals, its reflectance near 633 nm missed the measured one by 4 percentage points in the median, but by 19 to 28 in copper, TiN and AuAl₂, and in an earlier test by 38 in VN."}, "notes": ["The spectrum is that of independent particles, without local fields or spin–orbit coupling. The free electrons' damping isn't calculated, but taken as 0.1 eV. The transitions between bands are smeared by 0.1 eV, and their lifetimes, which would smooth peaks and dips, are left out.", "A reflectance is a flat surface's at normal incidence, and the colour is that of its mirror reflection in daylight. They and ε are means over polarisations. The film is free-standing and has that mean ε, and the sunlight is AM1.5G. The sphere is far smaller than the wavelength, and a value for a range is a mean over photon energy. The dip is the lowest clear local minimum from 390 to 750 nm, and its place is only rough.", "These are the figures of the magnetic order that is given, and can change much with that order. The plasma energy and colour can be far off if the moments are false.", "The lowest plasmon is taken as the first energy at which ε₁ rises through zero with an ε₂ under 2, or under 5 if that zero is sharp. The strongest peak of energy loss can lie far higher. Over 8 eV ε₁ often grazes zero, so the plasmon can be many eV wide, and another zero could have counted. Its energy hasn't been tested against measurement.", "The remaining notes are on the crystal's structure and ground state.", "r²SCAN can give a metal moments that are too large, or that the real one lacks, and can choose the wrong order."], "caution": "The crystal's structure or ground state is in some doubt; see the notes after the results.", "structure": {"cell": {"a": 3.15, "c": 11.172}, "sites": [["Sc", "1a", 0, 0, 0], ["Mg", "2g", 0, 0, 0.3337], ["Ga", "1d", 0.5, 0.5, 0.5], ["Ga", "2h", 0.5, 0.5, 0.1685]], "relaxed_in": "r²SCAN", "starting_structure": "a calculated one from the Alexandria database"}, "values": {"unscreened_plasma_energy_of_free_electrons_eV": 6.14, "least_unscreened_plasma_energy_over_polarisations_eV": 5.41, "polarisation_of_plasmon_and_onset": "across c", "lowest_plasmon_eV": 13.71, "interband_onset_eV": null, "reflectance_percent": {"450 nm": 64, "550 nm": 66, "633 nm": 67, "650 nm": 68}, "permittivity_at_633_nm": {"ε1": -12, "ε2": 25}, "dip_in_reflectance": {"wavelength_nm": 470, "reflectance_percent": 64}, "interband_ε2": {"0.5 eV": 85, "0.75 eV": 62, "1 eV": 56, "1.25 eV": 48, "1.5 eV": 33, "2 eV": 24, "3 eV": 18, "5 eV": 3.3}, "plasmonic_quality_−ε1/ε2_at_633_nm": 0.5, "colour_CIELAB": {"L*": 85, "a*": 1, "b*": 1, "C*": 2}, "sunlight_absorbed_by_an_opaque_piece_percent": 28, "daylight_through_a_10_nm_film_percent": 17, "width_of_hyperbolic_range_eV": 0.0, "absorption_of_a_small_sphere_in_water_um2_per_um3": {"400 to 700 nm": 11, "700 to 1350 nm": 3.0}, "mean_interband_ε2_from_800_to_2500_nm": 56}, "ground_state": {"method": "r²SCAN", "program": "dft", "energy_above_hull_meV_per_atom": 104, "magnetic_order": "antiferromagnetic", "kind_of_order_is_decided_in_this_method": false}, "notes_on_the_results": {"notes": ["The free electrons' plasma energy is 6.14 eV (6.5 across c and 5.4 along c). The plasmon is given for light polarised across c, where the crystal conducts best. With the transitions between bands, the lowest plasmon lies at 13.71 eV, where that polarisation's ε₁ rises through zero and ε₂, with the free electrons' part, is 0.12.", "For light polarised across c, the ε₂ of the transitions between bands is already over 1 at 0.3 eV, the lowest energy that is looked at, so no onset is given. A clear window, in which it stays under 1 just above the plasmon, is looked for only where the plasmon lies under 5 eV.", "At 633 nm, depending on the polarisation, it reflects 68% across c and 66% along c, a contrast of 3 points by the unrounded values.", "The absorption of a small sphere of it in water has no strong, clear peak between 0.5 and 5 eV, but rises to 64 μm² per μm³ by 5 eV. The sphere's plasmon needs ε₁ near −3.5 and a small ε₂.", "The remaining notes are on the crystal's structure and ground state.", "The magnetic order is undecided, since the lowest states are too close to rank with confidence."]}, "run_times": {"this_property": ["r²SCAN single point with independent-particle optics (12 atoms, 484 k-points, 242-point k-mesh for the optics, 149 bands, k·p interpolation between the k-points, spin-polarised): 51 s on 16 vCPUs (AMD EPYC)."]}}